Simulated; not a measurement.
{"formula": "InRhSbO6", "space_group": "P-31c", "property": "magnetocrystalline anisotropy and orbital moments", "method": {"name": "r²SCAN with spin–orbit coupling, by second variation with a local stand-in for r²SCAN's exchange–correlation kernel in the spins' response", "program": "dft", "known_error": "On 20 ferromagnetic metals in our tests, given their measured structures and orders, it had the measured easy direction for 15 and the anisotropy constant within a factor of two for 10, but another order can reverse its sign."}, "notes": ["These values belong to the calculated collinear order, which may well not be the real one, and another order would have others.", "The finest k-mesh has 1,568 points, with 122 empty bands and a smearing of 0.1 eV.", "The remaining notes are on the crystal's structure and ground state.", "Without a U, r²SCAN can turn an insulating oxide or halide with moments into a metal.", "The magnetic orders were compared without spin–orbit coupling, which is strong on Rh, and can change which is lowest.", "r²SCAN can give a metal moments that are too large, or that the real one lacks, and can choose the wrong order."], "caution": "The crystal's structure or ground state is in some doubt; see the notes after the results.", "values": {"anisotropy_constant_MJ_per_m3": null}, "structure": {"cell": {"a": 5.184, "c": 9.091}, "sites": [["In", "2b", 0, 0, 0], ["Rh", "2c", "1/3", "2/3", 0.25], ["Sb", "2d", "2/3", "1/3", 0.25], ["O", "12i", 0.0007, 0.352, 0.1333]], "relaxed_in": "r²SCAN", "starting_structure": "a calculated one from the Alexandria database"}, "ground_state": {"method": "r²SCAN", "program": "dft", "energy_above_hull_meV_per_atom": 79, "magnetic_order": "ferromagnetic"}, "notes_on_the_results": {"notes": ["None of the figures below is given as a value, since it is an oxide or a halide that comes out as a metal, which is often false and then spoils the anisotropy.", "Spin–orbit coupling is added to the collinear state by second variation. In r²SCAN the spin moments within atomic spheres are Rh 0.47, O 0.07 μB. The net spin moment gives μ₀M = 0.11 T.", "The spins come out lying in the plane at right angles to c. Along c they cost 1.32 meV per magnetic atom more, so K = −2.00 MJ/m³, to within about 0.19 from the k-points and their smearing.", "Orbital moments within atomic spheres, in second variation, with the spins along c and then along [1 −1 0], and positive where parallel to the atom's spin: Rh 0.013 and 0.115; O 0.001 and 0.003 μB.", "The remaining notes are on the crystal's structure and ground state.", "The Rh ions lie on a symmetry axis and, by a rough count from the net moment, may have their d level partly filled. Uniform strains that split it led to no clearly lower state, but no run started from a Jahn–Teller distortion that alternates from ion to ion. So r²SCAN could have missed a gap that needs such a distortion, or an order of the orbitals or charges."]}, "run_times": {"this_property": ["r²SCAN single point with force-theorem magnetic anisotropy, 2 runs (18 atoms, 196 k-points, spin-polarised): 41 s and 91 s (1,568-point k-mesh for the non-self-consistent bands) on 16 vCPUs (AMD EPYC).", "pymatgen, Ewald sums of magnetic dipoles: 1 s on 4 vCPUs (AMD EPYC).", "Together these used 35 vCPU-minutes."]}}